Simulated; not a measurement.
{"formula": "C17H13BF2N2O", "space_group": "P-1", "property": "electric field gradients and quadrupole couplings", "method": {"name": "r²SCAN+rVV10", "program": "dft", "known_error": "In our tests on 74 crystals, 83 quadrupole couplings of various elements lay typically 10% from the measured ones, and within 25% four times in five, though small ones can be far off."}, "notes": ["The gradients are for atoms at rest. Vzz is the tensor's principal value of largest size. A coupling is the size of eQVzz/h, for the isotope's tabulated quadrupole moment Q (Stone, IAEA, INDC(NDS)-0833, 2021). A site's number counts its element's sites in the structure's order.", "Our tests had no ²H, and no ¹⁴N in a molecule. Where water or a CH₃, NH₃ or NH₄ group turns, a measured coupling is an average, and can be far smaller."], "caution": "Some of these results are doubtful; see the notes after them.", "values": {"sites": {"C1": {"Vzz_1e21_V_per_m2": 3.1, "asymmetry": 0.07}, "C2": {"Vzz_1e21_V_per_m2": 3.23, "asymmetry": 0.15}, "C3": {"Vzz_1e21_V_per_m2": 3.29, "asymmetry": 0.14}, "C4": {"Vzz_1e21_V_per_m2": 2.19, "asymmetry": 0.67}, "C5": {"Vzz_1e21_V_per_m2": 3.09, "asymmetry": 0.03}, "C6": {"Vzz_1e21_V_per_m2": -3.82, "asymmetry": 0.51}, "C7": {"Vzz_1e21_V_per_m2": 3.09, "asymmetry": 0.18}, "C8": {"Vzz_1e21_V_per_m2": 2.48, "asymmetry": 0.47}, "C9": {"Vzz_1e21_V_per_m2": -0.84, "asymmetry": 0.78}, "C10": {"Vzz_1e21_V_per_m2": 3.35, "asymmetry": 0.06}, "C11": {"Vzz_1e21_V_per_m2": -2.8, "asymmetry": 0.33}, "C12": {"Vzz_1e21_V_per_m2": -2.87, "asymmetry": 0.95}, "C13": {"Vzz_1e21_V_per_m2": 2.94, "asymmetry": 0.14}, "C14": {"Vzz_1e21_V_per_m2": -2.09, "asymmetry": 0.93}, "C15": {"Vzz_1e21_V_per_m2": 2.91, "asymmetry": 0.32}, "C16": {"Vzz_1e21_V_per_m2": 3.06, "asymmetry": 0.43}, "C17": {"Vzz_1e21_V_per_m2": 1.18, "asymmetry": 0.76}, "H1": {"Vzz_1e21_V_per_m2": 2.84, "asymmetry": 0.06, "isotope": "2H", "quadrupole_coupling_size_MHz": 0.196, "highest_NQR_line_MHz": 0.15}, "H2": {"Vzz_1e21_V_per_m2": 2.91, "asymmetry": 0.05, "isotope": "2H", "quadrupole_coupling_size_MHz": 0.201, "highest_NQR_line_MHz": 0.153}, "H3": {"Vzz_1e21_V_per_m2": 2.88, "asymmetry": 0.04, "isotope": "2H", "quadrupole_coupling_size_MHz": 0.199, "highest_NQR_line_MHz": 0.152}, "H4": {"Vzz_1e21_V_per_m2": 2.91, "asymmetry": 0.09, "isotope": "2H", "quadrupole_coupling_size_MHz": 0.201, "highest_NQR_line_MHz": 0.155}, "H5": {"Vzz_1e21_V_per_m2": 2.82, "asymmetry": 0.07, "isotope": "2H", "quadrupole_coupling_size_MHz": 0.195, "highest_NQR_line_MHz": 0.15}, "H6": {"Vzz_1e21_V_per_m2": 2.95, "asymmetry": 0.07, "isotope": "2H", "quadrupole_coupling_size_MHz": 0.204, "highest_NQR_line_MHz": 0.157}, "H7": {"Vzz_1e21_V_per_m2": 2.73, "asymmetry": 0.02, "isotope": "2H", "quadrupole_coupling_size_MHz": 0.188, "highest_NQR_line_MHz": 0.142}, "H8": {"Vzz_1e21_V_per_m2": 2.89, "asymmetry": 0.08, "isotope": "2H", "quadrupole_coupling_size_MHz": 0.2, "highest_NQR_line_MHz": 0.154}, "H9": {"Vzz_1e21_V_per_m2": 3.0, "asymmetry": 0.13, "isotope": "2H", "quadrupole_coupling_size_MHz": 0.207, "highest_NQR_line_MHz": 0.162}, "H10": {"Vzz_1e21_V_per_m2": 2.9, "asymmetry": 0.06, "isotope": "2H", "quadrupole_coupling_size_MHz": 0.2, "highest_NQR_line_MHz": 0.153}, "H11": {"Vzz_1e21_V_per_m2": 2.89, "asymmetry": 0.05, "isotope": "2H", "quadrupole_coupling_size_MHz": 0.199, "highest_NQR_line_MHz": 0.152}, "H12": {"Vzz_1e21_V_per_m2": 2.68, "asymmetry": 0.04, "isotope": "2H", "quadrupole_coupling_size_MHz": 0.185, "highest_NQR_line_MHz": 0.141}, "H13": {"Vzz_1e21_V_per_m2": 2.72, "asymmetry": 0.04, "isotope": "2H", "quadrupole_coupling_size_MHz": 0.188, "highest_NQR_line_MHz": 0.143}, "B": {"Vzz_1e21_V_per_m2": 0.128, "asymmetry": 0.64, "Vzz_axis": "at 86° to its shortest bond (to F)", "isotope": "11B", "quadrupole_coupling_size_MHz": 0.126, "highest_NQR_line_MHz": 0.067}, "O": {"Vzz_1e21_V_per_m2": 13.6, "asymmetry": 0.18, "isotope": "17O", "quadrupole_coupling_size_MHz": 8.45, "highest_NQR_line_MHz": 2.52}, "N1": {"Vzz_1e21_V_per_m2": 3.75, "asymmetry": 0.09, "isotope": "14N", "quadrupole_coupling_size_MHz": 1.85, "highest_NQR_line_MHz": 1.43}, "N2": {"Vzz_1e21_V_per_m2": -10.2, "asymmetry": 0.42, "isotope": "14N", "quadrupole_coupling_size_MHz": 5.06, "highest_NQR_line_MHz": 4.32}, "F1": {"Vzz_1e21_V_per_m2": 14.6, "asymmetry": 0.06}, "F2": {"Vzz_1e21_V_per_m2": 14.4, "asymmetry": 0.05}}}, "structure": {"cell": {"a": 6.969, "b": 9.918, "c": 10.313, "alpha": 86.18, "beta": 70.38, "gamma": 86.04}, "sites": [["C", "2i", 0.1124, 0.2153, 0.4571], ["C", "2i", 0.1368, 0.1164, 0.3633], ["C", "2i", 0.1497, 0.3489, 0.4106], ["C", "2i", 0.1963, 0.15, 0.2217], ["C", "2i", 0.2112, 0.3838, 0.2701], ["C", "2i", 0.2181, 0.0427, 0.126], ["C", "2i", 0.2342, 0.2852, 0.1761], ["C", "2i", 0.2468, 0.5863, 0.9184], ["C", "2i", 0.2667, 0.0626, 0.9858], ["C", "2i", 0.2659, 0.4863, 0.8279], ["C", "2i", 0.2698, 0.7216, 0.8685], ["C", "2i", 0.2853, 0.9543, 0.8997], ["C", "2i", 0.3067, 0.5164, 0.6867], ["C", "2i", 0.3125, 0.7526, 0.7258], ["C", "2i", 0.3284, 0.6484, 0.6364], ["C", "2i", 0.3397, 0.9782, 0.7519], ["C", "2i", 0.3953, 0.1155, 0.6877], ["H", "2i", 0.0652, 0.1885, 0.5666], ["H", "2i", 0.1119, 0.0118, 0.398], ["H", "2i", 0.1321, 0.4262, 0.4838], ["H", "2i", 0.2134, 0.5609, 0.0269], ["H", "2i", 0.2433, 0.4877, 0.2343], ["H", "2i", 0.2467, 0.3824, 0.8665], ["H", "2i", 0.2656, 0.1883, 0.7216], ["H", "2i", 0.2865, 0.3132, 0.067], ["H", "2i", 0.2941, 0.1626, 0.9385], ["H", "2i", 0.3201, 0.4353, 0.6184], ["H", "2i", 0.3588, 0.6764, 0.5282], ["H", "2i", 0.4455, 0.1099, 0.5761], ["H", "2i", 0.4816, 0.848, 0.2826], ["B", "2i", 0.2134, 0.7951, 0.112], ["O", "2i", 0.187, 0.9203, 0.1845], ["N", "2i", 0.2545, 0.8264, 0.9535], ["N", "2i", 0.3475, 0.8811, 0.671], ["F", "2i", 0.0368, 0.7247, 0.1694], ["F", "2i", 0.3788, 0.7176, 0.1284]], "relaxed_in": "r²SCAN+rVV10", "starting_structure": "a measured one from the Crystallography Open Database"}, "ground_state": {"method": "r²SCAN+rVV10", "program": "dft", "energy_above_hull_meV_per_atom": 190, "magnetic_order": "none"}, "notes_on_the_results": {"notes": ["By Löwdin's projections, B's p orbital along the axis of Vzz holds 0.59 electrons, and the two across it 0.53 each on average. These counts move charge from anions to cations, so they compare only between sites with like neighbours, and to about 0.03 electron. In our tests an imbalance of under 0.2 electron followed the gradient poorly.", "Where the asymmetry is near 1, Vzz's sign and axis say little.", "The remaining notes are on the crystal's structure and ground state.", "In our tests on crystals of molecules, so narrow a gap in r²SCAN+rVV10 was typically 25 to 40% narrower than HSE06's, which may itself be too narrow."]}, "run_times": {"this_property": ["r²SCAN+rVV10 single point with electric field gradients (72 atoms, 60 k-points): 21 s on 16 vCPUs (AMD EPYC).", "r²SCAN+rVV10 single point (72 atoms, 60 k-points): 69 s on 16 vCPUs (Intel Xeon).", "Together these used 24 vCPU-minutes."]}}